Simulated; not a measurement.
{"series": "Ti(CH3C(CH2)CH3)F3*, on the clean faces of conductors", "what_changes": "the face", "about": "These values are gathered from the members' own records, and the series may have further members that aren't given here. A pair of members is compared in the methods that have both. The methods disagree on it if two put it in opposite orders, each by more than any stated margin, and it's otherwise too close to tell if one is within that margin. Signs are counted likewise. A percentage is null where the mean size is within the margin. Agreement between methods doesn't show that they're right.", "quantities": [{"quantity": "the energy of Ti(solid) + 4 CH4(g) + 3 HF(g) → Ti(CH3C(CH2)CH3)F3* + 5.5 H2(g), in eV", "methods_and_checks": ["Plane-wave PAW DFT. rev-vdW-DF2 made the structures and vibrations, from starts that learned potentials proposed, and r²SCAN+rVV10, optB88-vdW and RPBE are single points on those structures. optB88-vdW is close kin to rev-vdW-DF2, so their agreement shows little, and RPBE has no dispersion, so it binds large fragments too weakly. A star marks what is adsorbed. Each fragment is alone in its cell on a clean face, where a film that grows is crowded and rough. Energies are electronic, with no zero-point energy unless they say so. Against 9 binding energies of H, O and small molecules on Ru, Rh and Ir, derived from measurements, the mean absolute error was 0.33 eV (29% of the mean size) in rev-vdW-DF2, 0.49 (43%) in r²SCAN+rVV10, 0.33 (29%) in optB88-vdW and 0.29 (25%) in RPBE. In rev-vdW-DF2, all of them were too strong. RPBE's error is mostly that of NH₃ and two alkanes, which it binds too weakly or not at all. In rev-vdW-DF2, 7 differences between them of over 0.2 eV (0.61 on average) were 25% off, and 100% had the right sign. So rev-vdW-DF2 missed our pass mark (0.2 eV and 25%, with differences under 50% off and 85% right in sign). Trends between faces are barely tested. No measured case had a halogen, a precursor or a large ligand, or was on Mo or a compound. In all 26 whole reactions that were checked against tabulated enthalpies (of metal halides, carbonyls and RuO₄), all four methods put the way from the gaseous precursor to the film too far uphill, by a mean 1.6 to 1.9 eV a molecule (47% to 57% of the mean size). Their spread doesn't show this error, and how it's shared among the steps is unknown."], "members": [{"member": "Al₃Ti(110)", "rev-vdW-DF2": -3.37, "r²SCAN+rVV10": -3.5, "optB88-vdW": -3.76, "RPBE": -1.21}, {"member": "γ-TiAl(110)", "rev-vdW-DF2": -3.41, "r²SCAN+rVV10": -3.65, "optB88-vdW": -3.83, "RPBE": -1.55}], "agreement": {"margin": 0.05, "all methods but RPBE": {"on_each_member's_sign": {"agree": 2, "disagree": 0}, "on_each_pair's_order": {"agree": 0, "disagree": 0, "too_close_to_tell": 1}}, "all methods": {"on_each_member's_sign": {"agree": 2, "disagree": 0}, "on_each_pair's_order": {"agree": 0, "disagree": 0, "too_close_to_tell": 1}}, "r²SCAN+rVV10 against rev-vdW-DF2": {"on_each_member's_sign": {"agree": 2, "disagree": 0}, "on_each_pair's_order": {"agree": 0, "disagree": 0, "too_close_to_tell": 1}, "mean_difference": -0.185, "mean_absolute_difference_as_percent_of_the_mean_size": 5.5, "mean_absolute_difference_in_changes_between_members_as_percent_of_their_mean_size": null}, "optB88-vdW against rev-vdW-DF2": {"on_each_member's_sign": {"agree": 2, "disagree": 0}, "on_each_pair's_order": {"agree": 0, "disagree": 0, "too_close_to_tell": 1}, "mean_difference": -0.405, "mean_absolute_difference_as_percent_of_the_mean_size": 11.9, "mean_absolute_difference_in_changes_between_members_as_percent_of_their_mean_size": null}, "RPBE against rev-vdW-DF2": {"on_each_member's_sign": {"agree": 2, "disagree": 0}, "on_each_pair's_order": {"agree": 0, "disagree": 0, "too_close_to_tell": 1}, "mean_difference": 2.01, "mean_absolute_difference_as_percent_of_the_mean_size": 59.3, "mean_absolute_difference_in_changes_between_members_as_percent_of_their_mean_size": null}}}]}